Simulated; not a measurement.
{"formula": "V5S4", "space_group": "I4/m", "property": "magnetic ordering temperature, exchange couplings and magnons", "method": {"name": "r²SCAN linear response, with a classical Monte Carlo", "program": "The DFT code and UppASD 6.0.2"}, "notes": ["The spins are turned slightly, with all the electrons free to relax, and the energy is mapped on E = −Σ J e·e over pairs of unit vectors, so a positive J favours parallel spins.", "The model leaves out anisotropy, which can hold a collinear order against a small gain.", "The Curie–Weiss temperature is much rougher than an ordering temperature, and can have the wrong sign where couplings compete.", "A coupling's neighbours are the number of such pairs that an atom of its first site has, on average.", "An element's sites are numbered as they come in the structure.", "The remaining notes are on the crystal's structure and ground state.", "r²SCAN can give a metal moments that are too large, or that the real one lacks, and can choose the wrong order."], "caution": "Some of these results are doubtful; see the notes after them.", "values": {"neel_temperature_K": null, "mean_field_temperature_K": null, "curie_weiss_temperature_K": -2100, "model_keeps_the_order": false, "magnon_bandwidth_meV": null, "mean_spins_with_what_they_induce_μB": {"V1": 1.34, "V2": 1.52}, "chief_couplings": [{"pair": "V1–V2", "distance_Å": 2.66, "neighbours": 8, "spins": "opposed", "J_meV": -88.2}, {"pair": "V2–V2", "distance_Å": 2.97, "neighbours": 2, "spins": "parallel", "J_meV": 22.1}, {"pair": "V2–V2", "distance_Å": 3.01, "neighbours": 2, "spins": "opposed", "J_meV": -59.8}, {"pair": "V2–V2", "distance_Å": 3.25, "neighbours": 2, "spins": "parallel", "J_meV": -87.2}, {"pair": "V2–V2", "distance_Å": 4.4, "neighbours": 4, "spins": "parallel", "J_meV": -30.0}, {"pair": "V2–V2", "distance_Å": 4.47, "neighbours": 4, "spins": "opposed", "J_meV": -9.4}, {"pair": "V2–V2", "distance_Å": 6.5, "neighbours": 2, "spins": "parallel", "J_meV": 16.7}, {"pair": "V1–V1", "distance_Å": 3.25, "neighbours": 2, "spins": "parallel", "J_meV": -15.8}]}, "structure": {"cell": {"a": 9.061, "c": 3.248}, "sites": [["V", "2a", 0, 0, 0], ["V", "8h", 0.3017, 0.3798, 0], ["S", "8h", 0.0641, 0.2697, 0]], "relaxed_in": "r²SCAN", "starting_structure": "a measured one from the Crystallography Open Database"}, "ground_state": {"method": "r²SCAN", "program": "dft", "energy_above_hull_meV_per_atom": 96, "magnetic_order": "antiferromagnetic"}, "notes_on_the_results": {"notes": ["In this calculation it is a metal.", "All of one atom's couplings add up to: V1 +669, V2 +181 meV. In such a sum each counts as positive where it favours this order. The model fades them out between 12 and 24 Å, and each sum is of the faded ones, though the chief couplings are given whole. In the model, parallel spins lie 415 meV per spin above this order, with the structure held.", "Cooled in UppASD, the model ends in a spiral or canted state, 50 meV per spin below this order. That gain is 26.4% of the cooled state's energy. In that state the V1–V2 pairs at 2.66 Å that are opposed in this order have a mean cosine of −0.38, and the V2–V2 pairs at 3.25 Å that are parallel in this order have a mean cosine of −0.69.", "In a classical Monte Carlo (UppASD) the cooled state orders at 501 K, against 1540 K in mean field. Since that state isn't the collinear order that was calculated, neither of its temperatures is given as a value. Couplings from small turns may not hold so far from the calculated order, so they suggest only that turning some spins would lower it.", "The response is on a k-mesh of 324 points, with a smearing of 0.1 eV.", "A metal's distant couplings converge slowly. In our test on 142 metals of up to 16 atoms, by the force theorem, a k-mesh 1.5 times as fine, with the couplings faded out by 36 Å, changed the mean-field temperature by a median 1%. It changed those stiffnesses and magnon speeds that we would give as values by a median 3%, and one in ten by over 14%, and it reversed the order's stability against small turns in 9 of the metals."]}, "run_times": {"this_property": ["r²SCAN single point (18 atoms, 81 k-points, spin-polarised, light settings): 26 s on 4 vCPUs (Intel Xeon).", "r²SCAN single point with exchange couplings (18 atoms, 324 k-points, spin-polarised): 11 min on 16 vCPUs (Intel Xeon).", "UppASD, classical Heisenberg Monte Carlo temperature scan with the model's ground state (10 spins and 10,794 couplings per cell, supercells of some thousands of spins): 15 min on 4 vCPUs (Intel Xeon).", "Together these used 4.0 vCPU-hours."]}}